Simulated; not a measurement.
{"formula": "CaNi3(CO3)4", "space_group": "R32", "property": "lattice thermal conductivity", "of": {"temperature_K": 300}, "method": {"name": "the phonons' Boltzmann equation with three-phonon, four-phonon and isotope scattering but none by spins, and wave-like tunnelling between branches, on forces from r²SCAN+U", "program": "The DFT code, and phono3py 4.13, with our own scripts for the force constants, the four-phonon rates and the isotopes' scattering", "known_error": "In our test of r²SCAN near 300 K on 44 crystals that are bonded in three dimensions, it lay typically 13% above single crystals' measured values and 50% above polycrystals', and one in ten was off by a factor of 2. None of those was a metal or a magnet, or held hydrogen. Our first tests had four-phonon rates from the quartic constants alone. With this record's method, on r²SCAN's or r²SCAN+rVV10's forces from the DFT code, 68 crystals' conductivities near 300 K lay a median of 12% above their measured values, and missed them by a factor of 1.3 on average. Most of those have no molecular ion."}, "notes": ["The crystal is taken as perfectly ordered, and any mixing of its elements on one kind of site, as in a solid solution, would usually lower the conductivity, and greatly if their masses differ widely.", "The conductivity is a mean over directions, for the perfect lattice as it is at 0 K, whether or not that survives to this temperature.", "The force constants were fitted to the forces in 70 randomly displaced supercells, with Born charges found by perturbation theory with PBEsol+U, on the crystal as relaxed in that, with a U of 6.2 eV on Ni.", "The strongest bonds set the cubic forces' share, which says little of a loosely held atom.", "The carriers' medians are weighted by the heat that each mode carries, and that of the free path needn't be the product of the other two. These medians follow whichever modes still carry the heat, so more scattering can raise them.", "Branches are counted from the lowest at each wavevector.", "The phonons' mesh has 375 wavevectors, and a listed mode's share of the heat is that of all its equivalent wavevectors together. The modes nearest Γ also stand for the longer waves that the mesh misses, so their shares, and those of the lowest frequencies, depend on the mesh. The four-phonon rates are sampled at random, so the lifetime and share of a mode that is scattered mostly that way can be far off.", "Tunnelling between branches is in the conductivity, and is left out of the shares of the heat and of the medians.", "An element's sites are numbered in the order in which the structure lists them.", "The heat capacity and the diffusivity too are the vibrations' alone.", "Wavevectors q are in the reciprocal axes of the conventional cell. After ≡ comes the shortest equivalent one.", "The remaining notes are on the crystal's structure and ground state.", "In our tests on oxides of divalent Mn or Ni, the gap in r²SCAN with a U was mostly too narrow, by up to 1.8 eV.", "r²SCAN+U can choose the wrong magnetic order, or give one to a crystal that really has none."], "caution": "The crystal's structure or ground state is in some doubt; see the notes after the results.", "structure": {"cell": {"a": 9.466, "c": 7.713}, "sites": [["Ca", "3a", 0, 0, 0], ["Ni", "9d", 0.5435, 0, 0], ["C", "3b", 0, 0, 0.5], ["C", "9e", 0.4547, 0, 0.5], ["O", "9e", 0.5913, 0, 0.5], ["O", "9e", 0.8643, 0, 0.5], ["O", "18f", 0.0109, 0.2078, 0.1823]], "relaxed_in": "r²SCAN+U (U = 2.4 eV on Ni)", "starting_structure": "a calculated one from the Open Quantum Materials Database"}, "values": {"conductivity_W_per_m_K": 3.2, "conductivity_by_axis_W_per_m_K": {"a": 2.9, "b": 2.9, "c": 3.8}, "isotopically_pure_conductivity_W_per_m_K": 3.2, "conductivity_in_100_nm_grains_W_per_m_K": 2.8, "conductivity_by_axis_within_one_100_nm_grain_W_per_m_K": {"a": 2.6, "b": 2.6, "c": 3.1}, "frequency_below_which_heat_is_carried_in_100_nm_grains_cm-1": {"50%": 107, "90%": 216}, "percent_of_heat_by_the_lowest_three_branches_in_100_nm_grains": 50, "lattice_thermal_diffusivity_mm2_per_s": 1.2, "isochoric_heat_capacity_MJ_per_m3_K": 2.57, "heat_carriers": {"median_free_path_nm": null, "median_speed_km_per_s": 2.9, "median_lifetime_ps": null, "percent_of_heat_capacity_that_carries_half_the_heat": null}, "frequency_below_which_heat_is_carried_cm-1": {"50%": 96, "90%": 207}, "percent_of_heat_by_frequency_cm-1": {"0 to 50": 21, "50 to 75": 19, "75 to 100": 13, "100 to 125": 12, "125 to 150": 9, "150 to 175": 8, "175 to 200": 7, "200 to 225": 4, "225 to 250": 2, "over 250": 5}, "percent_of_heat_by_branch": {"1": 17, "2": 28, "3": 11, "4": 9, "5": 4, "6": 3, "7 to 60": 28}, "modes_that_carry_the_most_heat": [{"branch": 2, "at": "q = (1/5, 0, 1/5)", "equivalent_wavevectors": 6, "frequency_cm-1": 44, "speed_km_per_s": 3.9, "lifetime_ps": null, "percent_of_heat": null}, {"branch": 2, "at": "q = (1/5, 0, 0)", "equivalent_wavevectors": 6, "frequency_cm-1": 35, "speed_km_per_s": 4.5, "lifetime_ps": null, "percent_of_heat": null}, {"branch": 1, "at": "q = (1/5, 0, 1/5)", "equivalent_wavevectors": 6, "frequency_cm-1": 31, "speed_km_per_s": 2.8, "lifetime_ps": null, "percent_of_heat": null}, {"branch": 4, "at": "q = (1/5, 0, 0)", "equivalent_wavevectors": 6, "frequency_cm-1": 65, "speed_km_per_s": 6.9, "lifetime_ps": null, "percent_of_heat": null}, {"branch": 2, "at": "q = (0, 0, 1/5)", "equivalent_wavevectors": 2, "frequency_cm-1": 29, "speed_km_per_s": 3.5, "lifetime_ps": null, "percent_of_heat": null}, {"branch": 1, "at": "q = (0, 1/5, 1/5)", "equivalent_wavevectors": 6, "frequency_cm-1": 45, "speed_km_per_s": 4.0, "lifetime_ps": null, "percent_of_heat": null}, {"branch": 3, "at": "q = (0, 0, 1/5)", "equivalent_wavevectors": 2, "frequency_cm-1": 54, "speed_km_per_s": 6.1, "lifetime_ps": null, "percent_of_heat": null}, {"branch": 2, "at": "q = (0, 1/5, 1/5)", "equivalent_wavevectors": 6, "frequency_cm-1": 53, "speed_km_per_s": 4.4, "lifetime_ps": null, "percent_of_heat": null}], "heat_capacity_weighted_anharmonic_linewidth_percent_of_frequency": 2.2, "cubic_forces_at_classical_thermal_displacements_percent_of_harmonic": 13, "four_phonon_percent_of_heat_carrying_phonons_scattering": 27, "tunnelling_percent_of_conductivity": 17}, "ground_state": {"method": "r²SCAN+U", "program": "dft", "energy_above_hull_meV_per_atom": 22, "magnetic_order": "ferrimagnetic", "kind_of_order_is_decided_in_this_method": false}, "notes_on_the_results": {"notes": ["The isotopes' scattering is by Tamura's formula, with each atom's density of modes from our own sum over 16,666 wavevectors, in place of phono3py's widths.", "The four-phonon rates are our own sum of the golden rule. Beside the quartic constants, their amplitude has the cubic ones in second order, which cancel much of the quartic term where stiff bonds swing.", "Resonances, which the three-phonon rates already count, are subtracted from the four-phonon ones, and a rate that then falls below zero is set to zero.", "The forces are those of the ferrimagnetic state that was calculated, at 0 K. Its spins then have less symmetry than the crystal, so the fit averages the force constants over their domains, and misses the harmonic forces by 0.7%. Heat that the spins carry is left out, and so is their scattering of phonons. That scattering would lower the lattice's part, above all where the spins are disordered. In our test at 300 K, MnF₂, MnO and MnTe, and NiO and Fe₂O₃ with a U, came out at 0.7 to 1.4 times their measured conductivities, but Cr₂O₃ at 3.4 times.", "In a piezoelectric crystal single modes' lifetimes are sensitive to the dynamical quadrupoles, which are left out. So the listed modes have no lifetimes or shares of the heat, and only the speed is given for the carriers.", "The conductivity would be 52% higher without four-phonon scattering, and unchanged in the relaxation-time approximation.", "Our own correction for the longest sound waves, which phono3py's mesh samples poorly, gives 10% of the conductivity.", "The grains' walls are taken to scatter every phonon. The conductivity in grains includes 0.53 W/(m K) of tunnelling, which was calculated again with the walls' scattering added to the modes' widths. The values by axis within one grain include tunnelling.", "Tunnelling isn't calculated again for the mean values without four-phonon scattering and with one isotope of each element, but is held at 0.53 W/(m K).", "By the fitted force constants, the lowest optical mode at Γ is 56 cm⁻¹, with 61% of its kinetic energy on O (36% on O1 and 23% on O3), 25% on Ca and 13% on Ni; and the lowest mode of the waves that double the cell, at q = (0, 1/2, 1) ≡ (1/2, 1/2, 0), is 39 cm⁻¹, with 75% of its kinetic energy on O (62% on O1) and 18% on Ni. Under 40 cm⁻¹ the fit can be off by tens of cm⁻¹, and can hide a weak instability. A mode can be low because its atoms are heavy, so these shares needn't show which atom is held most loosely.", "A separate calculation of its harmonic spectrum, by frozen waves, found no imaginary mode at its own wavevectors.", "The remaining notes are on the crystal's structure and ground state.", "The magnetic order is undecided, since the lowest states are too close to rank with confidence.", "The gap depends on the order: in r²SCAN+U and on the same k-points, another state, with opposed spins and no net moment, has a gap that is 0.20 eV wider."]}, "run_times": {"this_property": ["Drawing of randomly displaced supercells: 2 s on 4 vCPUs (AMD EPYC).", "r²SCAN+U single point, 74 runs (spin-polarised): from 8 s (60 atoms, 4 k-points) to 39 s (100 atoms, 9 k-points) on 16 vCPUs, summing to 24 min.", "PBEsol+U single point (20 atoms, 54 k-points, spin-polarised): 23 s on 4 vCPUs (AMD EPYC).", "PBEsol+U single point (20 atoms, 200 k-points, spin-polarised): 23 s on 16 vCPUs (AMD EPYC).", "PBEsol+U relaxation (20 atoms, 54 k-points, spin-polarised, 5 steps): 13 s on 16 vCPUs (AMD EPYC).", "PBEsol+U single point with band energies, 3 runs (20 atoms, 200 k-points, spin-polarised): from 24 s (bands at 33 k-points) to 35 s (bands at 116 k-points) on 16 vCPUs (AMD EPYC), summing to 86 s.", "PBEsol+U DFPT permittivity and Born charges with their ground state (20 atoms, 48 k-points, further k-points of its own for the field's response, spin-polarised): 47 s on 16 vCPUs (AMD EPYC).", "phono3py and our own script, phonon Boltzmann transport with three-phonon scattering and randomly sampled four-phonon processes, after a fit of force constants to given forces (20 atoms, 375 three-phonon q-points): 19 min on 16 vCPUs (AMD EPYC).", "Together these used 12 vCPU-hours."]}}